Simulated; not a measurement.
{"material": "amorphous SiO₂/largely crystalline HfO₂ with an oxide layer of 75% Rb and 25% Nb", "family": "dipole layers between amorphous silica and largely crystalline hafnia", "design": {"dopant": "Nb", "codopant": "Rb", "share": 75}, "added_cations_1e14_per_cm2": {"Nb": 1.81, "Rb": 5.44}, "method": "Learned potentials made this structure. NEP89 quenched the two films, and PET-MAD relaxed them, and then, with every mass set to 25 u, melted the middle of the stack at 5000 K, held it at 3200 K for 4.5 ps, cooled it to 1400 K in 9 ps and then to 100 K, and relaxed it. r²SCAN at 500 eV (PAW, Γ point, dipole correction) then relaxed it for up to 12 steps, towards 0.12 eV/Å. Atoms tagged 0 stayed where the potentials put them, and those tagged 2 moved as one body. The undoped stacks' and crystalline oxides' values were calculated beforehand in the DFT code, with the same PAW files. A threshold shift is the vacuum step of a blank, which is the same stack with a layer of HfO₂, less this stack's.", "check_against_measurements": "This method missed its check: for six elements, differences between mean shifts were 0.32 V off, where 0.25 was allowed and predicting no change gives 0.44. That supports a large change's direction, and not its size. The other quantities are unchecked. No measured shift was compared for Nb. No measured shift was compared for Rb.", "limits": "There is no silicon channel, gate metal or fixed charge, and the layer was put at the interface by hand. The potentials have no explicit long-range electrostatics. PET-MAD's energies favour large dipoles more than r²SCAN's do, so it probably exaggerates differences between layers. The slab's free faces can set its gap. The melt's height is fixed by an assumed volume for each oxide, which the added thickness mostly repeats.", "note": "This is one small glass. Its step scatters from glass to glass by 0.6 to 1.2 V, depending on the layer, so only the mean of many is a prediction. A state's shares are as the DFT code divides it among the atoms, and another division would give other shares.", "zero_of_the_shifts": "The blank only adds HfO₂ to HfO₂, which should shift nothing, yet its vacuum step lies 0.26 ± 0.05 V from that of the stack with no layer, for an unknown cause. So the zero of these shifts is unsure by about that much, and those from the blank were mostly more negative than the measured ones.", "threshold_shift_of_all_cells_V": {"mean": -1.664, "standard_error": 0.115, "cells": 126, "mean_from_the_stack_with_no_layer": -1.396}, "r2SCAN": {"vacuum_step_hafnia_less_silica_eV": 0.93, "slab_gap_eV": 2.858, "highest_filled_state_shares": {"Si": 0.0, "O": 0.95, "Hf": 0.05, "Rb": 0.0, "Nb": 0.0}, "lowest_empty_state_shares": {"Si": 0.26, "O": 0.64, "Hf": 0.0, "Rb": 0.1, "Nb": 0.01}, "threshold_shift_V": -2.795, "largest_force_left_eV_per_angstrom": 0.099, "dopants": {"Nb": {"effective_coordination_number": 3.69, "oxygen_bond_angstrom": 1.859, "share_of_its_oxygens_on_Si": 0.44, "share_of_its_oxygens_on_Hf": 0.44}, "Rb": {"effective_coordination_number": 6.01, "oxygen_bond_angstrom": 2.929, "share_of_its_oxygens_on_Si": 0.76, "share_of_its_oxygens_on_Hf": 0.32}}, "Si_O_Si_bridges": 43, "oxygens_on_one_Si": 10, "O_O_bonds": 0}, "structure_from_the_learned_potentials": {"cell_angstrom": [10.5, 10.5, 30.0], "elements": "Si O O O O Si O Si O O O O O O O O Si O O O O Si Si O Si Si Si Si O O O O O O O O O Si O O O Si Si O O O Si O Si Si Si Si O O Si O O O O O O O Si Si O O Si Si O Si O O O O O O O Hf O O O O O O Hf Hf Hf Hf Hf Hf Hf O O Hf Hf Hf Hf Hf Hf Hf Hf Hf Hf O O O O O Hf O O O Hf O O Hf O O O O O O O O O O O O O Hf O O Hf O O O O O Hf O O O O O O Rb O O Rb O O Nb Rb O O Rb Nb Rb O Rb", "tags": "0000011001100101111111111000100010000001101111100111010010010100111111102211121211121211122221211111122122122111212211122212221222112222111221121111111111111111", "positions_angstrom": [[9.438, 1.567, 7.569], [3.667, 6.087, 7.728], [10.252, 8.343, 5.948], [7.912, 2.169, 7.722], [0.241, 3.894, 8.85], [1.307, 9.056, 11.184], [4.138, 3.478, 13.612], [0.986, 3.529, 7.477], [6.335, 0.138, 7.483], [6.636, 2.681, 11.528], [6.322, 10.482, 11.383], [3.45, 8.221, 9.252], [4.907, 9.695, 5.591], [5.667, 5.533, 14.042], [9.073, 8.654, 8.448], [7.505, 2.242, 15.364], [1.806, 6.156, 12.031], [1.555, 3.57, 13.949], [0.929, 5.352, 10.881], [4.395, 9.709, 13.037], [2.044, 7.678, 11.564], [6.426, 6.831, 10.821], [1.413, 5.065, 14.663], [3.326, 5.579, 12.319], [10.117, 4.928, 9.924], [6.342, 1.71, 7.838], [2.511, 9.424, 8.661], [1.383, 8.343, 6.152], [1.829, 10.15, 12.324], [2.467, 2.821, 7.599], [5.47, 8.047, 7.532], [5.261, 2.635, 7.022], [7.993, 4.057, 13.301], [9.355, 0.16, 6.788], [1.267, 4.969, 6.802], [10.402, 2.577, 6.713], [9.43, 6.233, 9.188], [3.481, 10.419, 6.003], [10.253, 1.352, 8.963], [1.788, 9.998, 9.947], [5.487, 6.426, 9.545], [2.72, 5.62, 6.482], [7.475, 1.186, 16.625], [8.988, 4.134, 10.831], [5.713, 1.756, 9.379], [5.537, 7.86, 11.666], [4.176, 5.114, 13.707], [7.583, 8.795, 6.203], [6.082, 9.27, 6.668], [5.724, 1.42, 10.97], [5.901, 9.258, 12.459], [9.208, 7.78, 9.756], [2.229, 6.995, 5.718], [2.901, 1.242, 13.952], [9.071, 9.065, 6.859], [2.196, 9.582, 5.433], [5.591, 3.901, 16.23], [1.453, 8.596, 7.758], [3.56, 4.339, 5.815], [7.812, 7.636, 10.562], [3.37, 10.364, 7.644], [10.272, 8.516, 10.832], [4.518, 7.212, 8.541], [3.714, 2.834, 6.502], [8.21, 5.003, 16.114], [0.971, 6.065, 13.415], [2.927, 2.785, 14.481], [7.598, 4.027, 11.766], [7.691, 10.166, 16.07], [3.325, 0.349, 12.67], [4.112, 1.324, 11.527], [3.457, 1.497, 5.572], [0.266, 9.828, 22.54], [3.77, 2.055, 22.749], [10.486, 6.461, 19.527], [5.739, 0.482, 20.516], [5.614, 8.464, 20.886], [7.268, 0.582, 24.129], [5.383, 3.29, 20.926], [7.264, 9.828, 22.542], [3.69, 0.707, 19.098], [5.345, 5.777, 20.374], [10.317, 9.44, 18.532], [5.516, 6.989, 24.56], [7.088, 4.519, 20.391], [3.768, 0.581, 24.128], [9.287, 2.328, 19.186], [7.324, 9.691, 20.414], [1.95, 7.294, 19.171], [2.017, 8.42, 23.025], [9.017, 3.173, 23.045], [9.015, 4.547, 24.514], [2.018, 1.732, 24.564], [3.945, 4.726, 17.086], [5.517, 8.419, 23.025], [0.021, 10.114, 20.407], [0.46, 4.758, 20.48], [5.356, 1.914, 19.158], [5.912, 7.151, 18.974], [3.636, 4.64, 20.39], [3.958, 9.72, 20.324], [7.266, 5.839, 24.139], [3.766, 5.839, 24.139], [7.04, 8.819, 18.635], [9.016, 6.988, 24.56], [5.515, 9.793, 24.492], [3.854, 8.204, 18.979], [2.015, 4.547, 24.514], [5.518, 3.171, 23.046], [1.083, 7.165, 17.403], [2.804, 5.501, 18.59], [0.487, 1.384, 19.67], [0.266, 5.838, 24.138], [2.011, 3.462, 20.891], [3.765, 4.579, 22.56], [0.268, 0.582, 24.128], [7.252, 2.976, 19.126], [6.094, 1.208, 17.431], [8.661, 0.702, 20.315], [0.266, 4.58, 22.558], [5.516, 4.547, 24.513], [7.267, 4.581, 22.559], [1.913, 9.009, 20.635], [0.267, 2.057, 22.749], [9.02, 9.792, 24.493], [2.015, 6.988, 24.558], [8.88, 1.343, 17.458], [3.767, 7.303, 22.743], [0.266, 7.302, 22.741], [9.017, 8.418, 23.025], [7.585, 5.956, 19.139], [9.082, 3.698, 20.9], [2.019, 3.171, 23.045], [9.018, 1.731, 24.567], [7.266, 7.302, 22.742], [7.269, 2.057, 22.75], [10.287, 4.067, 18.598], [4.234, 3.537, 18.661], [10.004, 5.957, 17.555], [5.52, 1.732, 24.567], [2.018, 9.794, 24.493], [2.127, 6.061, 20.851], [9.041, 8.702, 20.963], [3.762, 9.827, 22.54], [8.882, 7.486, 16.785], [1.75, 0.828, 17.229], [5.121, 6.335, 17.34], [10.363, 9.659, 15.647], [8.86, 0.533, 13.662], [6.723, 5.347, 11.382], [3.058, 5.508, 14.931], [7.028, 4.13, 15.146], [3.955, 4.03, 9.975], [6.989, 9.073, 13.542], [3.004, 3.041, 16.041], [5.292, 8.847, 15.933], [9.243, 9.296, 16.965], [0.69, 2.081, 11.137], [0.443, 5.135, 15.873], [8.782, 7.07, 14.025]]}, "structure_after_r2SCAN": {"cell_angstrom": [10.5, 10.5, 30.0], "elements": "Si O O O O Si O Si O O O O O O O O Si O O O O Si Si O Si Si Si Si O O O O O O O O O Si O O O Si Si O O O Si O Si Si Si Si O O Si O O O O O O O Si Si O O Si Si O Si O O O O O O O Hf O O O O O O Hf Hf Hf Hf Hf Hf Hf O O Hf Hf Hf Hf Hf Hf Hf Hf Hf Hf O O O O O Hf O O O Hf O O Hf O O O O O O O O O O O O O Hf O O Hf O O O O O Hf O O O O O O Rb O O Rb O O Nb Rb O O Rb Nb Rb O Rb", "tags": "0000011001100101111111111000100010000001101111100111010010010100111111102211121211121211122221211111122122122111212211122212221222112222111221121111111111111111", "positions_angstrom": [[9.438, 1.567, 7.569], [3.667, 6.087, 7.728], [10.252, 8.343, 5.948], [7.912, 2.169, 7.722], [0.241, 3.894, 8.85], [1.276, 9.043, 11.17], [4.021, 3.461, 13.649], [0.986, 3.529, 7.477], [6.335, 0.138, 7.483], [6.553, 2.721, 11.471], [6.275, 10.494, 11.372], [3.45, 8.221, 9.252], [4.907, 9.695, 5.591], [5.525, 5.524, 14.005], [9.073, 8.654, 8.448], [6.963, 2.154, 15.351], [1.72, 6.143, 12.03], [1.432, 3.533, 13.854], [0.89, 5.33, 10.863], [4.371, 9.73, 13.038], [1.992, 7.657, 11.546], [6.395, 6.847, 10.834], [1.231, 5.008, 14.606], [3.222, 5.552, 12.322], [10.078, 4.912, 9.928], [6.342, 1.71, 7.838], [2.511, 9.424, 8.661], [1.383, 8.343, 6.152], [1.804, 10.127, 12.301], [2.467, 2.821, 7.599], [5.47, 8.047, 7.532], [5.261, 2.635, 7.022], [7.862, 3.994, 13.34], [9.355, 0.16, 6.788], [1.267, 4.969, 6.802], [10.402, 2.577, 6.713], [9.43, 6.233, 9.188], [3.481, 10.419, 6.003], [10.253, 1.352, 8.963], [1.765, 9.988, 9.93], [5.47, 6.42, 9.546], [2.72, 5.62, 6.482], [6.956, 1.137, 16.662], [8.933, 4.138, 10.837], [5.68, 1.733, 9.356], [5.494, 7.889, 11.643], [4.028, 5.099, 13.734], [7.583, 8.795, 6.203], [6.082, 9.27, 6.668], [5.675, 1.423, 10.96], [5.872, 9.272, 12.465], [9.184, 7.774, 9.759], [2.229, 6.995, 5.718], [2.81, 1.222, 13.921], [9.071, 9.065, 6.859], [2.196, 9.582, 5.433], [5.29, 4.076, 16.278], [1.453, 8.596, 7.758], [3.56, 4.339, 5.815], [7.775, 7.645, 10.53], [3.37, 10.364, 7.644], [10.242, 8.518, 10.814], [4.518, 7.212, 8.541], [3.714, 2.834, 6.502], [8.0, 4.831, 16.134], [0.832, 6.051, 13.377], [2.78, 2.756, 14.466], [7.536, 4.033, 11.796], [7.177, 10.101, 16.16], [3.287, 0.346, 12.653], [4.062, 1.329, 11.502], [3.457, 1.497, 5.572], [-0.349, 9.8, 22.575], [3.155, 2.026, 22.783], [9.962, 6.41, 19.432], [5.132, 0.452, 20.542], [5.011, 8.438, 20.904], [6.654, 0.554, 24.164], [4.764, 3.238, 20.949], [6.65, 9.8, 22.577], [3.114, 0.675, 19.065], [4.728, 5.746, 20.435], [9.783, 9.378, 18.569], [4.902, 6.961, 24.595], [6.473, 4.475, 20.453], [3.153, 0.552, 24.163], [8.696, 2.309, 19.25], [6.73, 9.664, 20.463], [1.412, 7.281, 19.17], [1.402, 8.391, 23.06], [8.403, 3.144, 23.079], [8.401, 4.518, 24.549], [1.404, 1.704, 24.599], [3.524, 4.761, 17.134], [4.903, 8.391, 23.059], [-0.575, 10.062, 20.452], [-0.126, 4.753, 20.517], [4.791, 1.88, 19.183], [5.359, 7.135, 19.073], [3.051, 4.602, 20.418], [3.354, 9.717, 20.346], [6.652, 5.81, 24.174], [3.152, 5.811, 24.174], [6.507, 8.785, 18.67], [8.402, 6.96, 24.595], [4.901, 9.765, 24.526], [3.28, 8.224, 18.99], [1.4, 4.518, 24.548], [4.903, 3.143, 23.08], [0.658, 7.134, 17.338], [2.306, 5.491, 18.59], [-0.116, 1.348, 19.769], [-0.348, 5.81, 24.173], [1.399, 3.45, 20.902], [3.15, 4.551, 22.594], [-0.347, 0.554, 24.163], [6.665, 2.943, 19.17], [5.558, 1.187, 17.442], [8.05, 0.658, 20.302], [-0.349, 4.552, 22.593], [4.902, 4.519, 24.548], [6.653, 4.553, 22.593], [1.317, 8.983, 20.651], [-0.347, 2.029, 22.784], [8.405, 9.763, 24.528], [1.401, 6.96, 24.593], [8.349, 1.391, 17.47], [3.152, 7.274, 22.778], [-0.349, 7.274, 22.776], [8.403, 8.39, 23.06], [6.971, 5.93, 19.261], [8.488, 3.681, 20.914], [1.404, 3.143, 23.08], [8.403, 1.703, 24.601], [6.652, 7.274, 22.777], [6.654, 2.029, 22.785], [9.807, 3.984, 18.618], [3.731, 3.528, 18.665], [9.666, 5.834, 17.477], [4.905, 1.703, 24.602], [1.403, 9.766, 24.528], [1.541, 6.04, 20.844], [8.432, 8.664, 20.995], [3.148, 9.799, 22.575], [8.444, 7.342, 16.817], [1.072, 1.126, 17.33], [4.611, 6.394, 17.383], [9.842, 9.557, 15.714], [8.674, 0.621, 13.855], [6.706, 5.378, 11.403], [2.863, 5.476, 14.908], [6.717, 4.081, 15.177], [3.919, 4.024, 10.051], [7.001, 9.07, 13.494], [2.757, 2.997, 16.022], [4.545, 9.107, 16.275], [8.713, 9.164, 17.023], [0.488, 2.039, 11.263], [0.248, 5.019, 15.805], [8.604, 7.012, 14.084]]}, "run_times": ["melt and quench of 2 cells with the learned potential PET-MAD, 64 runs (160 atoms): 2,134 to 6,205 s each on 4 vCPUs (AMD EPYC, Intel Xeon).", "r²SCAN relaxation, 126 runs (160 atoms): 122 to 906 s each on 16 vCPUs (AMD EPYC, Intel Xeon).", "HSE06 single point, 4 runs (160 atoms): 405 to 897 s each on 16 vCPUs (AMD EPYC, Intel Xeon)."]}